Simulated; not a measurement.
{"formula": "Ba3Pd4Zn4", "space_group": "I-43m", "property": "orbital make-up of the electronic states", "method": {"name": "r²SCAN, with Löwdin's projections of the states", "program": "our DFT code", "known_error": "In our tests on 61 crystals, our DFT code and VASP agreed within 0.05 eV on a centre and 1 point on a share nine times in ten, but another choice of orbitals often changes a share by 10 to 60% of itself, and typically moves a centre by 0.1 eV, or by 0.3 for an early metal's d and 0.7 for a metal's p."}, "notes": ["Our DFT code projects the states on free atoms' orbitals, made orthogonal by Löwdin's method, and our own script averages over energy, so counts and shares are approximate.", "A shell's centre is the mean energy of the middle 80% of its filled states, over all its element's atoms, and its marks are the means around their 10% and 90% points. Its count includes its share of the bonds, so a formally empty shell has one too.", "In our tests against measurement (in arXiv:1505.05245 and arXiv:2007.11150), r²SCAN put the d states of Zn and Cd 1.6 to 3.2 eV too high.", "Energies are from the Fermi level, and states are counted down to −12 eV, or −17 for Ba 5p and Zn 3d. A shell may have gaps between its marks, so its centre is a mean and needn't be a level. Weight in a distant band can pull a mark far out, and the centre too.", "Densities of states are of both spins, and are converged to about 5%, except beside narrow peaks and in dips. Those at the Fermi level are averaged over about 0.1 eV, so beside a steep edge they take in its tail.", "The empty d shell of Ba is projected on for the shares, and not for the counts.", "The d shell of Ba is wide enough to take in part of the neighbours' states, so its weight at the Fermi level can be too high.", "These states are calculated without spin–orbit coupling, which would split Ba 5p."], "caution": "Some of these results are doubtful; see the notes after them.", "values": {"filled_shells": {"Ba 5p": {"electrons_per_atom": 6.0, "centre_eV": -14.03, "lower_mark_eV": -14.4, "upper_mark_eV": -13.7}, "Pd 4d": {"electrons_per_atom": 9.6, "centre_eV": -2.87, "lower_mark_eV": -4.4, "upper_mark_eV": -1.9}, "Zn 3d": {"electrons_per_atom": 10.0, "centre_eV": -7.25, "lower_mark_eV": -7.3, "upper_mark_eV": -7.2}}, "states_at_the_fermi_level_per_eV_per_atom": 0.62, "mean_states_per_eV_per_atom_in_ranges_from_the_fermi_level": {"−1.5 to 0 eV": 0.32, "−0.3 to 0 eV": 0.72, "0 to 0.3 eV": 0.41, "0 to 1.5 eV": 0.63}, "shares_at_the_fermi_level_percent": {"Ba 5d": 42, "Pd 4d": 13, "Zn 3d": 1, "the rest": 44}, "states_at_the_fermi_level_per_eV_per_atom_of_its_element": {"Ba 5d": 0.95, "Pd 4d": 0.22, "Zn 3d": 0.01}}, "structure": {"cell": {"a": 8.012}, "sites": [["Ba", "6b", 0, 0.5, 0.5], ["Pd", "8c", 0.1268, 0.1268, 0.1268], ["Zn", "8c", 0.3078, 0.3078, 0.3078]], "relaxed_in": "r²SCAN", "starting_structure": "a calculated one from the Alexandria database"}, "ground_state": {"method": "r²SCAN", "program": "our DFT code", "energy_above_hull_meV_per_atom": 46, "magnetic_order": "none"}, "notes_on_the_results": {"notes": ["Within 1.5 eV of the Fermi level the density of states, per eV and atom and averaged over about 0.1 eV, is highest (0.88) at +1.20 eV. Within 1.5 eV of the Fermi level it is lowest (0.059) at −0.85 eV.", "The rest of the states lies in shells that aren't named, such as most elements' outer s, or in no orbital, as between the atoms. At the Fermi level it is so large that the named shells are a poor description. Most metals' empty p shells aren't projected on, so their neighbours' counts and shares take in part of that weight."]}, "run_times": {"this_property": ["Our DFT code, r²SCAN single point with density of states, 2 runs (11 atoms, 7×7×7 k-mesh, 12×12×12 k-mesh for the density of states): 24 to 26 s each on 16 vCPUs (AMD EPYC).", "Of these, the runs added for the analysis of the shells (methods run: r²SCAN) used 6.4 vCPU-minutes.", "Of these, the runs added for the analysis of the Fermi level (methods run: r²SCAN) used 6.9 vCPU-minutes.", "A calculation may also rest on runs that weren't added for it."]}}